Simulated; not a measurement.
{"formula": "Tl4Si5O12", "space_group": "C2/c", "property": "surface energy and band edges", "of": {"face": "(1 3 -1)", "termination": "Tl (out of TlSiO4), with O (out of TlSiO4) at 0.44 Å, TlSiO2 (out of Tl2SiO4) at 1.53 Å, TlO2 (out of Tl2SiO4) at 2.45 Å, TlSiO at 2.68 Å, O at 2.95 Å, SiO2 at 3.24 Å, TlSiO3 (out of TlSiO4) at 3.50 Å, 2 Si at 3.72 Å, SiO4 (out of TlSiO4) at 3.94 Å and SiO2 at 4.21 Å beneath it as cut"}, "method": {"name": "r²SCAN on a slab", "program": "dft"}, "notes": ["The cut isn't flat, but goes round some atoms.", "The cut breaks 5.9 Tl–O (2.47 to 2.64 Å) and 2.9 Si–O (1.63 Å) bonds per nm², for the two new faces together.", "The slab is bare and stoichiometric. A learned potential (PET-OMat) chose its cut and starting positions, from which r²SCAN relaxed it, with its middle held.", "The values leave out spin–orbit coupling.", "The remaining notes are on the crystal's structure and ground state.", "The gap in r²SCAN is typically 20 to 30% too narrow, by our tests.", "With spin–orbit coupling a gap in r²SCAN is usually too narrow, so it needn't be nearer the real one than the gap without."], "caution": "Some of these results are doubtful; see the notes after them.", "values": {"surface_energy_J_per_m2": null, "ionisation_energy_eV": null, "electron_affinity_eV": null}, "structure": {"cell": {"a": 9.233, "b": 11.665, "c": 13.212, "beta": 94.71}, "sites": [["Tl", "8f", 0.1018, 0.0297, 0.3771], ["Tl", "8f", 0.1683, 0.202, 0.6307], ["Si", "4e", 0, 0.4899, 0.25], ["Si", "8f", 0.0574, 0.3048, 0.0814], ["Si", "8f", 0.2261, 0.3926, 0.8974], ["O", "8f", 0.0512, 0.4127, 0.1588], ["O", "8f", 0.0936, 0.238, 0.4377], ["O", "8f", 0.1061, 0.3557, 0.9748], ["O", "8f", 0.1352, 0.4304, 0.7911], ["O", "8f", 0.1652, 0.0093, 0.0592], ["O", "8f", 0.1865, 0.2226, 0.1327]], "relaxed_in": "r²SCAN", "starting_structure": "a measured one from the Crystallography Open Database", "slab": {"atoms": 126, "thickness_A": 10.5, "surface_cell": {"a": 15.03, "b": 15.49, "gamma": 61.0}}}, "ground_state": {"method": "r²SCAN", "program": "dft", "energy_above_hull_meV_per_atom": 0, "magnetic_order": "none"}, "notes_on_the_results": {"notes": ["More than 3.5 Å below the face, neighbouring atoms move 1.0 Å against each other as the slab relaxes, so it may no longer be a piece of this crystal. So its figures are unreliable, and none is given as a value.", "The remaining notes are on the crystal's structure and ground state.", "The ground state's band edges weren't searched for again with spin–orbit coupling, so its gap with that may be too wide."], "on_the_method": {"known_error": "None applies, since it gives no value."}}, "run_times": {"this_property": ["The learned potential PET-OMat, first guess at the structure, which DFT may not use (42 atoms): 12 s on 4 vCPUs (Intel Xeon).", "The learned potential PET-OMat, screening and relaxations of candidate slabs, 4 runs: from 4.7 min (at most 128 atoms, 1 face) to 29 min (at most 128 atoms, 14 faces) on 16 vCPUs, summing to 51 min.", "r²SCAN relaxation in a fixed cell, 6 runs (cell with vacuum): from 51 s (84 atoms, 6 k-points, 10 steps) to 5.5 min (126 atoms, 4 k-points, 10 steps) on 16 vCPUs, summing to 13 min.", "r²SCAN single point, 11 runs: from 7 s (42 atoms, 24 k-points) to 82 s (126 atoms, 6 k-points, cell with vacuum) on 16 vCPUs, summing to 6.0 min.", "r²SCAN single point with band energies, 2 runs (126 atoms, 6 k-points, bands at 17 k-points, cell with vacuum): 91 s to 2.9 min each on 16 vCPUs.", "r²SCAN single point with band energies, 2 runs (42 atoms, bands at 1 k-point): 23 s (8 k-points) and 25 s (12 k-points) on 4 vCPUs (Intel Xeon).", "HSE06 single point with band energies (42 atoms, 8 k-points, bands at 3 k-points): 50 s on 32 vCPUs (Intel Xeon).", "HSE06 single point, 2 runs (84 atoms, 2 k-points, cell with vacuum): 66 to 76 s each on 16 vCPUs (AMD EPYC).", "Together these used 21 vCPU-hours.", "These runs were for 4 cuts of its faces together."]}}